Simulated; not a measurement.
{"formula": "Ca2LaCu2Ge2", "space_group": "R-3m", "property": "Bader charges", "method": {"name": "r²SCAN+rVV10, with Bader's analysis of the density", "program": "our DFT code", "known_error": "In our tests on over 100 crystals, our DFT code's and VASP's mean charges of an element differed by 0.01 e in the median, and by about 0.3 e at most, in perchlorates, where our DFT code's match a calculation with all the electrons."}, "notes": ["A Bader charge is not an oxidation state: in a salt it's usually smaller, and in an alloy it also counts how the atoms share the space.", "Our own script averages the atoms' charges, and gives any maximum of the density on a bond between two like atoms of a non-metal or metalloid to those atoms.", "Electrons between the atoms, as in an electride, count as an atom's unless the density has a maximum there."], "values": {"mean_charges_e": {"Ca": 1.05, "La": 1.53, "Cu": -0.54, "Ge": -1.27}, "mean_basin_volumes_Å3": {"Ca": 27.0, "La": 22.4, "Cu": 20.3, "Ge": 29.9}}, "structure": {"cell": {"a": 4.219, "c": 34.369}, "sites": [["Ca", "6c", 0, 0, 0.1149], ["La", "3a", 0, 0, 0], ["Cu", "6c", 0, 0, 0.3949], ["Ge", "6c", 0, 0, 0.273]], "relaxed_in": "r²SCAN+rVV10", "starting_structure": "a calculated one from the Alexandria database"}, "ground_state": {"method": "r²SCAN+rVV10", "program": "our DFT code", "energy_above_hull_meV_per_atom": 70, "magnetic_order": "none"}, "run_times": {"this_property": ["Our DFT code, r²SCAN+rVV10 single point with Bader charges (7 atoms, 675 k-points): 35 s on 4 vCPUs (AMD EPYC)."]}}